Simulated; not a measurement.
{"formula": "CdSnF6", "space_group": "R-3", "property": "point defect", "of": {"defect": "Sn on Cd's site"}, "method": {"name": "HSE06 supercell at one k-point, with the atoms held where r²SCAN left them after a search in PBEsol, and corrected for its size", "program": "VASP 6.6.1, with our DFT code for the band gap and the permittivities, and pydefect 0.10.1 for the correction"}, "notes": ["Charges from +2 to 0 were calculated, in a supercell of 48 atoms whose images lie 9.5 Å apart. There, at one mean-value k-point, away from Γ, VASP relaxed ten defect structures with PBEsol, and then, with r²SCAN, the best at each charge that the defect held. A relaxation stops, often at its first step in the second functional, once it is predicted to gain under 4 meV more in the first or 8 meV in the second, and that gain is counted. One that runs out of steps may have up to 50 meV left. The size correction (after Kumagai and Oba) uses a static permittivity of 5.4 to 6.0 by axis.", "VASP then ran HSE06 on three of the defect's structures and on the perfect cell, with the atoms held. Those are the states that were stable in r²SCAN or might become so, and the hybrid hasn't tested any other charge. The valence-band top is the perfect cell's highest level, moved by r²SCAN's step from its k-point to the true top, and the gap of 6.3 eV is HSE06's by our DFT code. These values leave out spin–orbit coupling, which hardly changes the ground state's gap.", "Only the nearest neighbours are listed, so longer bonds may be left out.", "The remaining notes are on the crystal's structure and ground state.", "The gap of a halide in r²SCAN is typically 25 to 35% too narrow, by our tests."], "caution": "Some of these results are doubtful; see the notes after them.", "structure": {"cell": {"a": 5.287, "c": 14.849}, "sites": [["Cd", "3a", 0, 0, 0], ["Sn", "3b", 0, 0, 0.5], ["F", "18f", 0.0158, 0.3109, 0.5775]], "relaxed_in": "r²SCAN", "starting_structure": "a calculated one from the Materials Project"}, "values": {"host_band_gap_eV": 6.25, "stable_charges": [2, 0], "further_charges_may_be_stable": true, "transition_levels": [{"charges": "+2/0", "above_valence_band_eV": 4.08, "below_conduction_band_eV": 2.18}]}, "ground_state": {"method": "r²SCAN", "program": "our DFT code", "energy_above_hull_meV_per_atom": 0, "magnetic_order": "none"}, "notes_on_the_results": {"notes": ["As the Fermi level rises through the gap, the defect's charge goes from +2 to 0. (+2/0) lies 4.08 eV above the valence-band top and 2.18 eV below the conduction-band bottom. It takes more than one electron at once (negative U), and there the charge +1 lies 0.21 eV higher. No negative state was found to be stable in the gap.", "Counting from the valence-band top, the study from r²SCAN's energies, in the same gap, has (+2/0) at 4.07 eV.", "At a charge of +2, it has 6 F at 1.99 Å, where Cd had 6 F at 2.23 Å. At a charge of 0, it has 6 F at 2.35 Å, where Cd had 6 F at 2.23 Å.", "No run was made at a negative charge, since the search stops where PBEsol shows no level of the defect's own for more electrons, so such a state isn't ruled out.", "HSE06 often makes so wide a gap too narrow, by a few tenths of an eV or, in the widest, by over 2 eV, so levels may lie further from one edge or both than is given, and one just inside the true gap may be missed."], "on_the_method": {"known_error": "This sort of defect wasn't checked systematically, but donors' levels deeper than 0.1 eV were 0.3 eV from measured ones on average, and anion vacancies' 0.5 eV."}}, "run_times": {"this_property": ["Our DFT code, r²SCAN single point (8 atoms, 98 k-points): 4 s on 4 vCPUs (AMD EPYC 9R45).", "Our DFT code, HSE06 single point with band energies (8 atoms, 50 k-points, bands at 1 k-point): 19 s on 16 vCPUs (AMD EPYC).", "Our DFT code, r²SCAN single point with band energies (8 atoms, 196 k-points, bands at 4 k-points): 7 s on 4 vCPUs (Intel Xeon).", "Our DFT code, r²SCAN DFPT Γ-point phonons, permittivity and Born charges with their ground state (8 atoms, 98 k-points, further k-points of its own for the field's response): 18 s on 16 vCPUs (AMD EPYC).", "pydefect, finite-size charge corrections, 10 runs: 2 to 3 s each on 4 vCPUs (AMD EPYC), summing to 26 s.", "Its runs, timed or not, include those on the perfect crystal, and the semilocal search for the defect's structures."]}}